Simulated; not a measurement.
{"step": "CH3C(O)CHCHCHC* + O* → CH3C(O)CHCCHC* + OH*", "face": "Ru(0001)", "about": "Part of a network of reactions for the thermal atomic layer deposition of Ru on itself. The slab was cut from the crystal at rev-vdW-DF2's lattice (a = 2.711, c = 4.276 Å), and is 6.4 Å thick, with its lowest 50% of atoms held. In rev-vdW-DF2's tests of this slab with Cl, CO and an adatom, a finer k-mesh than the energies' moved an energy of adsorption by up to 0.01 eV (0.5%), a wider cell (where the site was the same) by 0.01 eV (0.6%), and more held layers by 0.07 eV (3.3%), where the percentages are of those energies' mean size.", "method": "Plane-wave PAW DFT in our DFT code. rev-vdW-DF2 made the structures and vibrations, from starts that learned potentials proposed, and r²SCAN+rVV10, optB88-vdW and RPBE are single points on those structures. optB88-vdW is close kin to rev-vdW-DF2, so their agreement shows little, and RPBE has no dispersion, so it binds large fragments too weakly. A star marks what is adsorbed. Each fragment is alone in its cell on a clean face, where a film that grows is crowded and rough. Energies are electronic, with no zero-point energy unless they say so. The slab is Ru64, with its lowest 32 atoms held, in a cell of 1.02 nm² by 25 Å, with a dipole correction. Its k-mesh is 2×2 shifted for structures and 3×3 shifted for energies, which are extrapolated from a Gaussian smearing of 0.2 eV. Each energy had a search for lower electronic states. rev-vdW-DF2's also tested for a magnet, and the other methods have spin only where it found one. Wavenumbers are with the slab held still, so by the reduced mass the stretch of a bond to one of its atoms is too low, by up to about half where that atom is much the lighter. Reactants and products are each at their lowest found, and apart, from runs that aren't among those timed here. Atoms count as bonded within 1.22 times the sum of their covalent radii plus 0.1 Å, and hollows of different stacking aren't told apart.", "search": "The learned potential PET-MAD began 18 scans and 40 guesses with the bonds half made, and refined the lowest, which it also tried at 24 other places. Another learned potential climbed from 32 copies of the lowest tops. DFT tried 1 of the lowest paths, and a lower one may exist. Moves between sites and conformers are taken to be faster than the step. One calculator jumped between all these structures, which is the likely cause of any warning on its trajectory's energy.", "known_errors": ["Against 15 barriers of small molecules on Ru, Rh, Ir and NiAl, derived from measurements (three are those of functionals that match molecular beams, one of them RPBE), the mean absolute error was 0.41 eV (46% of the mean size) in rev-vdW-DF2, 0.50 (55%) in r²SCAN+rVV10, 0.35 (39%) in optB88-vdW and 0.16 (18%) in RPBE. On average rev-vdW-DF2 put the 7 from the gas 0.56 eV (77%) too low, the 5 splittings on the surface 0.29 eV (31%) too low and the 3 recombinations 0.28 eV (22%) too high. In rev-vdW-DF2, 29 differences between them of over 0.2 eV (0.87 on average) were 58% off, and 86% had the right sign. So rev-vdW-DF2 missed our pass mark (0.2 eV and 25%, with differences under 50% off and 85% right in sign). RPBE met it. Trends between faces are barely tested. No measured case had a halogen, a precursor or a large ligand, or was on Mo or a silicide.", "A random 162 steps were searched again on PET-MAD alone, about three times as hard and from another seed. In rev-vdW-DF2 its top was over 0.1 eV lower (about 14% of a typical barrier) in 24, and that much higher in 11. Only 10 of the lower ones were converged saddles that lead to the products, and those were at most 0.5 eV lower.", "As a test of the program alone, VASP made r²SCAN+rVV10 single points on the same structures for 1099 steps of smaller fragments without spin. Its barriers differed from our DFT code's by a mean 0.004 eV (0.6% of their mean size), and by at most 0.03."], "outcome": "The top is a saddle that was converged on DFT's forces, with a negative curvature along its mode. DFT relaxations from its two sides gave the structures before and after it. Those could stop at 0.05 eV/Å, so either may be a shelf and no true minimum.", "top_above_the_reactants_eV": {"rev-vdW-DF2": 1.56, "r²SCAN+rVV10": 1.64, "optB88-vdW": 1.67, "RPBE": 1.62, "range": "0.11 eV, 7% of their mean size (0.11 eV without RPBE)"}, "reaction_energy_eV": {"rev-vdW-DF2": 0.47, "r²SCAN+rVV10": 0.51, "optB88-vdW": 0.51, "RPBE": 0.4, "range": "0.11 eV, 23% of their mean size (0.04 eV without RPBE)", "signs": "agree"}, "rates": {"about": "By transition-state theory, at kT/h over the highest in free energy of the top and the two sides, with no tunnelling, diffusion or count of equivalent paths. Where two fragments meet, a constant is per site, and is to be multiplied by both coverages. The adsorbate's atoms vibrate harmonically on a rigid slab, with imaginary modes and those under 50 cm⁻¹ raised to that, which understates the entropy of what is loosely bound.", "°C": [200, 300, 400], "forward": {"rev-vdW-DF2_zero_point_change_to_the_top_eV": -0.18, "rev-vdW-DF2_prefactor_over_the_top_at_300_°C_per_s": "9.2e+12", "log10_rate_constant_per_s": {"rev-vdW-DF2": [-1.9, 0.8, 2.7], "r²SCAN+rVV10": [-2.7, 0.1, 2.1], "optB88-vdW": [-2.9, -0.1, 1.9], "RPBE": [-2.4, 0.3, 2.3], "range": [1.0, 0.9, 0.8], "range_without_RPBE": [1.0, 0.9, 0.8]}}, "backward": {"rev-vdW-DF2_zero_point_change_to_the_top_eV": -0.12, "rev-vdW-DF2_prefactor_over_the_top_at_300_°C_per_s": "2.3e+12", "log10_rate_constant_per_s": {"rev-vdW-DF2": [2.0, 3.8, 5.1], "r²SCAN+rVV10": [1.6, 3.4, 4.8], "optB88-vdW": [1.4, 3.3, 4.6], "RPBE": [0.7, 2.7, 4.2], "range": [1.3, 1.1, 0.9], "range_without_RPBE": [0.6, 0.5, 0.5]}}}, "in_rev-vdW-DF2": {"apart": {"CH3C(O)CHCHCHC*": "C to 3 Ru; C to 1 Ru (×4); O to 2 Ru", "O*": "O to 3 Ru", "CH3C(O)CHCCHC*": "C to 3 Ru; C to 1 Ru (×2); C to 2 Ru; O to 1 Ru", "OH*": "O to 3 Ru"}, "along_the_path": {"before": {"eV_against_the_top_on_the_structures_mesh": -1.02, "parting_C4–H5_Å": 1.1, "forming_H5–O14_Å": 2.08, "bonded": "C to 3 Ru; C to 1 Ru (×3); O to 1 Ru; O to 3 Ru"}, "top": {"eV_against_the_top_on_the_structures_mesh": 0.0, "parting_C4–H5_Å": 1.47, "forming_H5–O14_Å": 1.24, "bonded": "C to 3 Ru; C to 1 Ru (×2); C to 2 Ru; H to 1 Ru; O to 1 Ru; O to 3 Ru"}, "after": {"eV_against_the_top_on_the_structures_mesh": -0.9, "parting_C4–H5_Å": 3.7, "forming_H5–O14_Å": 0.97, "bonded": "C to 3 Ru; C to 1 Ru (×3); C to 2 Ru; O to 1 Ru; O to 3 Ru"}}, "at_the_top": {"bonds_to_the_slab_Å": {"C1–Ru(s)": [1.99, 2.02, 2.09], "C2–Ru(s)": [2.17], "C4–Ru(s)": [2.25, 2.25], "H5–Ru(s)": [1.97], "C6–Ru(s)": [2.23], "O13–Ru(s)": [2.07], "O14–Ru(s)": [2.06, 2.1, 2.2]}, "own_bonds_Å": {"C1–C2": 1.43, "C2–C4": 1.45, "C4–C6": 1.46, "C6–C8": 1.43, "C8–C9": 1.51, "C8–O13": 1.31, "H5–O14": 1.24}, "bader_charge_e": -1.74, "bader_charges_e": {"C1": -0.48, "C2": -0.07, "C4": -0.35, "C6": -0.12, "C8": 0.66, "C9": 0.01, "O13": -1.08, "O14": -0.93}, "work_function_eV": {"clean": 5.3, "with_it": 4.57}, "d_band_centre_of_the_bonded_atoms_when_clean_eV": -1.46, "largest_move_of_a_slab_atom_Å": 0.14, "wavenumbers_cm-1": "1464i 81 105 155 208 225 265 278 307 330 364 390 431 454 475 488 507 562 593 713 789 809 861 957 979 991 1067 1130 1151 1211 1258 1303 1342 1347 1378 1387 1420 2845 2949 3034 3038 3054", "structure_Å": "C1 0.00 0.00 1.27; C2 1.09 -0.42 2.10; H3 0.99 -1.22 2.85; C4 2.40 0.12 1.79; H5 2.03 1.54 1.92; C6 3.66 -0.50 2.20; H7 4.41 0.13 2.67; C8 3.85 -1.92 2.33; C9 5.08 -2.44 3.02; H10 5.86 -1.67 3.14; H11 4.78 -2.82 4.01; H12 5.51 -3.31 2.48; O13 2.92 -2.81 2.08; O14 1.36 2.49 1.49; Ru(s) 1.42 -0.83 -0.01; Ru(s) 0.03 1.65 0.11; Ru(s) -1.37 -0.81 0.08; Ru(s) 2.81 1.57 0.11; Ru(s) 4.17 -0.76 0.05; Ru(s) 2.77 -3.12 0.04; Ru(s) 1.42 3.96 0.05"}}, "run_times": ["a search for a fragment's poses with the learned potential PET-MAD (77 atoms): 477 s on 16 vCPUs (AMD EPYC).", "a search for a step's saddles with the learned potential PET-MAD (78 atoms): 831 s on 16 vCPUs (Intel Xeon).", "rev-vdW-DF2 search for a saddle and its ends in our DFT code, with the learned potential PET-MAD choosing the steps (78 atoms): 5,871 s on 16 vCPUs (Intel Xeon).", "rev-vdW-DF2 relaxation of a slab in our DFT code (64 atoms): 29 s on 16 vCPUs (AMD EPYC).", "rev-vdW-DF2 single point on a slab in our DFT code, with a search for lower electronic states, 3 runs (64 to 78 atoms): 18 to 1,302 s each on 16 vCPUs (AMD EPYC, Intel Xeon).", "r²SCAN+rVV10 single point on a slab in our DFT code, with a search for lower electronic states, 2 runs (64 to 78 atoms): 115 to 152 s each on 16 vCPUs (AMD EPYC).", "optB88-vdW single point on a slab in our DFT code, with a search for lower electronic states, 2 runs (64 to 78 atoms): 35 to 53 s each on 16 vCPUs (AMD EPYC).", "RPBE single point on a slab in our DFT code, with a search for lower electronic states, 2 runs (64 to 78 atoms): 31 to 153 s each on 16 vCPUs (AMD EPYC, Intel Xeon).", "searches for saddles and their ends with a learned potential, and not DFT (78 atoms): 13 s on one shared H100.", "rev-vdW-DF2 force constants of an adsorbate by finite differences in our DFT code, 3 runs (78 atoms): 402 to 687 s each on 16 vCPUs (AMD EPYC)."]}